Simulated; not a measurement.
{"formula": "As2Se2S", "space_group": "C2/m", "property": "point defect", "of": {"defect": "Se vacancy", "site": ["Se", "4i", 0.4758, 0, 0.7204]}, "method": {"name": "DD-RSH-CAM supercell at one k-point, with the atoms held where r²SCAN+rVV10 left them after a search in PBEsol, and corrected for its size", "program": "VASP 6.6.1, with our DFT code for the band gap and the permittivities, and pydefect 0.10.1 for the correction", "known_error": "Seven anion vacancies' levels were 0.2 eV from measured ones on average."}, "notes": ["Charges from +2 to −2 were calculated, in a supercell of 50 atoms whose images lie 9.5 Å apart. There, at one mean-value k-point, away from Γ, VASP relaxed 15 defect structures with PBEsol, and then, with r²SCAN+rVV10, the best at each charge that the defect held. A relaxation stops, often at its first step in the second functional, once it is predicted to gain under 4 meV more in the first or 8 meV in the second, and that gain is counted. One that runs out of steps may have up to 50 meV left. The size correction (after Kumagai and Oba) uses a static permittivity of 11 to 180 by axis. Of two sites it is on the one that is lowest at a charge of +2, by 0.41 eV in PBEsol. Its other charges were started only there, and on another site its levels may differ.", "Only the nearest neighbours are listed, so longer bonds may be left out."], "caution": "The crystal's structure or ground state is in some doubt; see the notes after the results.", "structure": {"cell": {"a": 13.73, "b": 3.672, "c": 9.455, "beta": 95.85}, "sites": [["As", "4i", 0.1076, 0, 0.4223], ["As", "4i", 0.2938, 0, 0.8689], ["Se", "4i", 0.2672, 0, 0.3302], ["Se", "4i", 0.4758, 0, 0.7204], ["S", "4i", 0.1431, 0, 0.9568]], "relaxed_in": "r²SCAN+rVV10", "starting_structure": "a calculated one, made by putting other elements into a structure from the Materials Project or the Crystallography Open Database and relaxing it with the learned potential PET-OMat"}, "values": {"host_band_gap_eV": 1.03, "stable_charges": [2, -2], "transition_levels": [{"charges": "+2/-2", "above_valence_band_eV": 0.65, "below_conduction_band_eV": 0.38}]}, "ground_state": {"method": "r²SCAN+rVV10", "program": "our DFT code", "energy_above_hull_meV_per_atom": 36, "magnetic_order": "none"}, "notes_on_the_results": {"notes": ["VASP then ran DD-RSH-CAM on five of the defect's structures and on the perfect cell, with the atoms held. Those are the states that were stable in r²SCAN or might become so, and the hybrid hasn't tested any other charge. The valence-band top is the perfect cell's highest level, moved by r²SCAN's step from its k-point to the true top, and the gap of 1.0 eV is DD-RSH-CAM's by our DFT code. DD-RSH-CAM's share of exact exchange falls from 100% at short range to 7% at long range, which is the inverse of the crystal's electronic permittivity, and is half way between at 0.4 Å.", "As the Fermi level rises through the gap, the defect's charge goes from +2 to −2. (+2/−2) lies 0.65 eV above the valence-band top and 0.38 eV below the conduction-band bottom. It takes more than one electron at once (negative U), and there the charge +1 lies 0.13 eV higher, 0 lies 0.19 eV higher and −1 lies 0.10 eV higher.", "Counting from the valence-band top, the study from r²SCAN+rVV10's energies, in HSE06's gap of 1.1 eV, has (+2/−2) at 0.55 eV. That puts (+2/−2) 0.56 eV below HSE06's conduction-band bottom.", "At a charge of +2, its 3 nearest As (at first 2.49 to 2.99 Å away) move by up to 0.7 Å outwards and 0.2 Å inwards. At a charge of −2, one As atom nearby moves 1.5 Å towards the site, and then has 1 Se at 2.42 Å and 2 As at 2.50 to 2.54 Å.", "The remaining notes are on the crystal's structure and ground state.", "Another structure of this formula, one from our own calculations in space group P1, whose strongest bonds, judged by their lengths, form layers, lies 34 meV per atom below the crystal.", "At its size, the gap in r²SCAN+rVV10 is typically 20 to 40% too narrow, by our tests, and can be under half the real one."]}, "run_times": {"this_property": ["Our DFT code, r²SCAN DFPT permittivity and Born charges with their ground state (10 atoms, 108 k-points, 525-point k-mesh for the density and further k-points of its own for the field's response): 2.8 min on 16 vCPUs (AMD EPYC).", "Our DFT code, RPA@r²SCAN dielectric matrix at one q-point with its ground state (10 atoms, 3 k-points, 989 empty bands, 150 eV screening cutoff): 20 s on 16 vCPUs (Intel Xeon).", "Our DFT code, DD-RSH-CAM single point (10 atoms, 81 k-points): 2.1 min on 16 vCPUs (AMD EPYC).", "Our DFT code, DD-RSH-CAM's screened stand-in single point with band energies (10 atoms, 81 k-points, bands at 10 k-points): 4.0 min on 16 vCPUs (AMD EPYC).", "Our DFT code, r²SCAN single point, 2 runs (10 atoms): 9 s (40 k-points) and 16 s (160 k-points) on 4 vCPUs (AMD EPYC).", "Our DFT code, r²SCAN single point with band energies (10 atoms, 108 k-points, bands at 159 k-points): 14 s on 16 vCPUs (AMD EPYC).", "Our DFT code, r²SCAN single point with band energies, 4 runs (10 atoms): from 14 s (108 k-points, bands at 20 k-points) to 19 s (96 k-points, bands at 4 k-points) on 4 vCPUs (AMD EPYC), summing to 66 s.", "Our DFT code, HSE06 single point with band energies (10 atoms, 81 k-points, bands at 10 k-points): 3.9 min on 16 vCPUs (AMD EPYC).", "Our DFT code, r²SCAN DFPT Γ-point phonons, permittivity and Born charges with their ground state (10 atoms, 108 k-points, 525-point k-mesh for the density and further k-points of its own for the field's response): 4.3 min on 16 vCPUs (AMD EPYC).", "Our DFT code, r²SCAN DFPT Γ-point phonons with their ground state (10 atoms, 432 k-points): 2.0 min on 16 vCPUs (AMD EPYC).", "pydefect, finite-size charge corrections, 19 runs: 2 to 4 s each on 4 vCPUs, summing to 49 s.", "Its runs, timed or not, include those on the perfect crystal, and the semilocal search for the defect's structures."]}}